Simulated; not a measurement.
{"formula": "Mg2Ta2FeCoIr2", "space_group": "P-4m2", "property": "plasma frequency and Fermi velocity", "method": {"name": "r²SCAN", "program": "The DFT code and BoltzTraP2 26.3.1", "known_error": "In our tests on 28 metals, its plasma frequencies missed the measured ones by 13% in the median and were mostly too high, most of all in the magnets Fe and FeSn, at 1.7 and 2.6 times the measured."}, "notes": ["BoltzTraP2 interpolated the bands from 168 irreducible k-points. The sums over the Fermi surface are at 300 K, without spin–orbit coupling. The plasma frequency is Drude's, unscreened. All electrons are taken to have one mean free path λ, which isn't calculated. Correlations that make electrons heavier are left out.", "These are the figures of the magnetic order that is given, and can change much with that order.", "The remaining notes are on the crystal's structure and ground state.", "r²SCAN puts the magnetic metals Cr, Fe and Co too low in energy beside many of their compounds, so one that has been made can seem unstable, most of all where that element is among its competing phases.", "r²SCAN can give a metal moments that are too large, or that the real one lacks, and can choose the wrong order."], "structure": {"cell": {"a": 4.369, "c": 6.175}, "sites": [["Mg", "2g", 0, 0.5, 0.2521], ["Ta", "2g", 0, 0.5, 0.7529], ["Fe", "1a", 0, 0, 0], ["Co", "1c", 0.5, 0.5, 0.5], ["Ir", "1b", 0.5, 0.5, 0], ["Ir", "1d", 0, 0, 0.5]], "relaxed_in": "r²SCAN", "starting_structure": "a calculated one from the Open Quantum Materials Database"}, "values": {"plasma_frequency_eV": 3.42, "rms_fermi_velocity_1e5_m_per_s": 4.2, "resistivity_times_mean_free_path_1e-16_ohm_m2": 18.8, "lowest_plasma_frequency_eV": 3.16, "highest_plasma_frequency_eV": 3.55, "resistivity_times_mean_free_path_along_best_axis_1e-16_ohm_m2": 18.2, "resistivity_times_mean_free_path_along_worst_axis_1e-16_ohm_m2": 20.0, "spin_polarisation_of_current_percent": 14}, "ground_state": {"method": "r²SCAN", "program": "dft", "energy_above_hull_meV_per_atom": 63, "magnetic_order": "ferrimagnetic", "kind_of_order_is_decided_in_this_method": false}, "notes_on_the_results": {"notes": ["The plasma frequency is 3.55 eV in the ab plane and 3.16 along c, with a root mean square of 3.42.", "The resistivity times λ is 18.2 × 10⁻¹⁶ Ω m² in the ab plane and 20.0 along c, with a harmonic mean of 18.8.", "The mean plasma frequency is 2.24 eV for the spin of the positive moments and 2.59 eV for the spin of the negative moments, which add in squares. In these sums the two spins have 0.22 and 0.15 states per eV and atom, with root-mean-square velocities of 3.55 and 5.01 × 10⁵ m/s. With one relaxation time, the current's spin polarisation is 14%, in favour of the spin of the negative moments."]}, "run_times": {"this_property": ["r²SCAN single point with band energies, 3 runs (8 atoms, 720 k-points, spin-polarised): from 18 s (bands at 75 k-points) to 32 s (bands at 320 k-points) on 16 vCPUs (AMD EPYC), summing to 74 s.", "BoltzTraP2, band interpolation and Boltzmann transport, 2 runs (8 atoms, 11 bands): 4 s (168 irreducible k-points) and 5 s (75 irreducible k-points) on 4 vCPUs (AMD EPYC).", "Together these used 20 vCPU-minutes."]}}